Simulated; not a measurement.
{"formula": "CoAs3", "space_group": "Im-3", "property": "an insulator's quasiparticle gap, as photoemission measures it", "method": {"name": "G₀W₀, starting from the crystal as relaxed in r²SCAN", "program": "dft", "settings": {"start": "r²SCAN"}, "as_run": ["G₀W₀ from r²SCAN, by the DFT code, on the structure that r²SCAN relaxed in the DFT code, with the screening's full dependence on frequency and without spin–orbit coupling or phonons."], "by_quantity": ["band gap, least direct gap: G₀W₀ from r²SCAN"], "in_general": "One step of many-body perturbation theory corrects a starting functional's band edges for screened exchange and correlation. Excitons, phonons and spin–orbit coupling, which usually lower absorption edges, are left out. Started from r²SCAN it averaged 0.1 eV above 24 simple solids' measured gaps, and started from HSE06 0.3, scattering by 0.2. Those tests extrapolated the basis, where this calculation takes the DFT code's correction for it, and their errors needn't hold where compact d or f levels form a band edge. The DFT code calculates the quasiparticle levels. Our own scripts extrapolate them in k-points, apply the DFT code's correction for the incomplete basis, interpolate the corrections onto the crystal's denser bands, and for heavy atoms may estimate spin–orbit coupling from its effect in r²SCAN."}, "notes": ["G₀W₀ from r²SCAN, by the DFT code, on the structure that r²SCAN relaxed in the DFT code, with the screening's full dependence on frequency and without spin–orbit coupling or phonons."], "caution": "Some of these results are doubtful; see the notes after them.", "values": {"band_gap_by_G₀W₀_from_r²SCAN_in_eV": 0.34, "least_direct_gap_by_G₀W₀_from_r²SCAN_in_eV": 0.34, "excess_of_the_least_direct_gap_over_the_band_gap_by_G₀W₀_from_r²SCAN_in_eV": 0}, "structure": {"cell": {"a": 8.201}, "sites": [["Co", "8c", 0.25, 0.25, 0.25], ["As", "24g", 0, 0.1507, 0.3418]], "relaxed_in": "r²SCAN", "starting_structure": "a measured one from the Crystallography Open Database"}, "notes_on_the_results": {"notes": ["Band gap by G₀W₀: 0.34 eV, direct, at Γ. Other k-points, in another valley or along a flat band, lie so near an edge in energy that whether the gap is direct is too close to tell. Taken at face value, the conduction band is 0.03 eV higher at a point near k = (0.29, 0, 0.21) than at Γ. Here k is in the reciprocal axes of the conventional cell.", "In r²SCAN, G₀W₀'s two edge states lie 0.18 eV apart. With bare exact exchange in place of r²SCAN's exchange and correlation they would lie 4.2 eV apart, so screening takes back 3.8 eV. The quasiparticles' weights Z are 0.74 at the top and 0.68 at the bottom.", "Convergence: 64 k-points, with the screening and the empty bands cut off at 100 eV, give an unconverged 1.02 eV between the final edge states. Extrapolating the mesh, from 27 and 64 points, changes that by +0.02 eV. The DFT code's own correction for the incomplete basis, taken from two further runs on that finer mesh, one without it and one with it and with the program's own choice of bands and screening cutoff, changes those states' separation by −0.70 eV. The numerical error is about ±0.28 eV, mostly from the basis. That error's share from the basis isn't measured for this crystal, but is taken as 40% of the correction, and at least 0.25 eV.", "So narrow a gap in r²SCAN screens too strongly, and one step of GW from it is unreliable. The compact d levels of Co converge very slowly with the basis in GW, so where they form a band edge, the gap rests on the DFT code's correction for that basis, and may be off by a few tenths of an eV. But its accuracy isn't established for Co, where the error may be larger. If the gap lies between d levels of Co, it is among the least sure in GW, and two starts can differ by over 0.5 eV. Spin–orbit coupling changes r²SCAN's gap by under 0.02 eV."], "on_the_method": {"caveats": ["So narrow a gap in r²SCAN screens too strongly, and one step of GW from it is unreliable. The compact d levels of Co converge very slowly with the basis in GW, so where they form a band edge, the gap rests on the DFT code's correction for that basis, and may be off by a few tenths of an eV. But its accuracy isn't established for Co, where the error may be larger.", "The numerical error is about ±0.28 eV, mostly from the basis. That error's share from the basis isn't measured for this crystal, but is taken as 40% of the correction, and at least 0.25 eV."], "uncertainty_of_the_calculation": {"band gap": "0.28 eV"}}}, "run_times": {"this_calculation": ["G₀W₀@r²SCAN quasiparticle energies with their ground state, 2 runs (16 atoms, 750 bands, 100 eV screening cutoff): 2.0 min (3×3×3 k-mesh) and 6.7 min (4×4×4 k-mesh) on 16 vCPUs.", "G₀W₀@r²SCAN quasiparticle energies without the basis correction, with their ground state (16 atoms, 4×4×4 k-mesh, 750 bands, 100 eV screening cutoff): 31 s on 16 vCPUs (Intel Xeon).", "G₀W₀@r²SCAN quasiparticle energies with the basis correction, with their ground state (16 atoms, 4×4×4 k-mesh, 519 bands, 100 eV screening cutoff): 34 s on 16 vCPUs (Intel Xeon).", "r²SCAN single point with band energies, 2 runs (16 atoms): 8 s (5×5×5 k-mesh, bands at 3 k-points) and 11 s (4×4×4 k-mesh, bands at 9 k-points) on 4 vCPUs (AMD EPYC).", "r²SCAN+SOC single point with band energies, 2 runs (16 atoms, 4×4×4 k-mesh): 44 s (bands at 9 k-points) and 2.5 min (with a search for the band edges over many further k-points) on 16 vCPUs (AMD EPYC).", "Together these used 3.5 vCPU-hours."]}}